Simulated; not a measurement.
{"formula": "LaSbS", "space_group": "P4/nmm", "property": "surface energy and work function", "of": {"face": "(1 0 1)", "termination": "S, with Sb at 0.49 Å beneath it as cut"}, "method": {"name": "r²SCAN+rVV10 on a slab", "program": "dft", "known_error": "In our r²SCAN tests, work functions were 0.2 eV too low on average and up to 0.7 (37 faces of 16 crystals), and five elements' mean surface energies within 21% of measurement; compounds' are untested."}, "notes": ["The surface stress is rough: in our test on one face of a metal, it went from 0.8 to 1.9 N/m with the mesh and the thickness.", "The cut breaks 9.6 La–S (3.01 Å), 4.8 La–Sb (3.47 Å) and 4.8 Sb–Sb (2.95 Å) bonds per nm², for the two new faces together.", "The slab is bare and stoichiometric. A learned potential (PET-OMat) chose its cut and starting positions, from which r²SCAN+rVV10 relaxed it. A reconstruction may have been missed, and no other thickness was tried.", "The values leave out spin–orbit coupling."], "caution": "Some of these results are doubtful; see the notes after them.", "structure": {"origin_choice": 2, "cell": {"a": 4.179, "c": 9.033}, "sites": [["La", "2c", 0.25, 0.25, 0.3067], ["Sb", "2a", 0.75, 0.25, 0], ["S", "2c", 0.25, 0.25, 0.6287]], "relaxed_in": "r²SCAN+rVV10", "starting_structure": "a calculated one from the Open Quantum Materials Database", "slab": {"atoms": 24, "thickness_A": 15.2, "surface_cell": {"a": 4.18, "b": 9.95, "gamma": 90.0}}}, "values": {"surface_energy_J_per_m2": 0.79, "work_function_eV": null, "tensile_surface_stress_averaged_over_directions_N_per_m": 0.8, "outer_atoms_move_out_from_slab_middle_A": {"S": -0.24}}, "ground_state": {"method": "r²SCAN+rVV10", "program": "dft", "energy_above_hull_meV_per_atom": 0, "magnetic_order": "none"}, "notes_on_the_results": {"notes": ["The crystal has next to no gap, but the slab has one of 0.40 eV, and its Fermi level is taken at the middle of that. So its levels are unreliable, and aren't given as values."]}, "run_times": {"this_property": ["The learned potential PET-OMat, first guess at the structure, which DFT may not use (6 atoms): 11 s on 4 vCPUs (AMD EPYC).", "The learned potential PET-OMat, screening and relaxations of candidate slabs, 3 runs (at most 112 atoms): from 35 s (1 face) to 1.9 min (13 faces) on 16 vCPUs (AMD EPYC), summing to 3.1 min.", "r²SCAN+rVV10 relaxation in a fixed cell, 4 runs (cell with vacuum): from 7 s (12 atoms, 81 k-points, 4 steps) to 4.0 min (48 atoms, 20 k-points, 6 steps) on 16 vCPUs, summing to 5.9 min.", "r²SCAN+rVV10 single point, 6 runs: from 6 s (12 atoms, 169 k-points, cell with vacuum) to 3.0 min (48 atoms, 42 k-points, cell with vacuum) on 16 vCPUs, summing to 5.3 min.", "r²SCAN+rVV10 single point, 2 runs (6 atoms): 27 s (1,352 k-points) and 44 s (1,248 k-points) on 4 vCPUs (Intel Xeon).", "r²SCAN+rVV10 single point with band energies, 2 runs (24 atoms, 78 k-points, bands at 21 k-points, cell with vacuum): 98 s to 2.5 min each on 16 vCPUs (Intel Xeon).", "Together these used 5.0 vCPU-hours.", "These runs were for 4 cuts of its faces together."]}}